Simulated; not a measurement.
{"series": "Loss of Cl from MCpCl3 as a radical, in the gas", "what_changes": "the central atom, M", "about": "These values are gathered from the members' own records, and the series may have further members that aren't given here. A pair of members is compared in the methods that have both. The methods disagree on it if two put it in opposite orders, each by more than any stated margin, and it's otherwise too close to tell if one is within that margin. Signs are counted likewise. A percentage is null where the mean size is within the margin. Agreement between methods doesn't show that they're right.", "quantities": [{"quantity": "the reaction's enthalpy at 298 K, in kJ/mol", "methods_and_checks": [{"for": ["TiCpCl3", "ZrCpCl3", "HfCpCl3"], "about": "Single points, in Gaussian bases, on PBE0-D3(BJ) structures, with shared vibrational and spin–orbit terms. CCSD(T) is in a triple-zeta basis, with MP2's correction to quadruple zeta. A member may never have been made. The check that follows covers only the members that are marked as within it. On 30 measured transition metals' bond enthalpies (nearly all to F, Cl or methyl, and none of them to Zr or Hf), ωB97M-V is off by a mean of 18 kJ/mol (4.8%), and passes the marks that were set beforehand."}, {"for": ["SiCpCl3", "GeCpCl3", "SnCpCl3"], "about": "Single points, in Gaussian bases, on PBE0-D3(BJ) structures, with shared vibrational and spin–orbit terms. CCSD(T) is in a triple-zeta basis, with MP2's correction to quadruple zeta. A member may never have been made. The check that follows covers only the members that are marked as within it. On 36 measured main-group bond enthalpies (nearly all to H, halogens or alkyls, and none of them to Ga or In), ωB97M-V is off by a mean of 10 kJ/mol (3.1%), and passes the marks that were set beforehand."}], "members": [{"member": "TiCpCl3", "note": "It's within the check.", "ωB97M-V": 330.2, "PBE0-D3(BJ)": 345.1, "r²SCAN-D4": 375.9, "ωB97M(2)": 359.7, "CCSD(T)": 354.3}, {"member": "ZrCpCl3", "ωB97M-V": 457.5, "PBE0-D3(BJ)": 455.6, "r²SCAN-D4": 462.3, "ωB97M(2)": 459.0, "CCSD(T)": 453.9}, {"member": "HfCpCl3", "ωB97M-V": 489.5, "PBE0-D3(BJ)": 483.6, "r²SCAN-D4": 487.5, "ωB97M(2)": 489.0, "CCSD(T)": 485.9}, {"member": "SiCpCl3", "note": "It's within the check.", "ωB97M-V": 472.5, "PBE0-D3(BJ)": 452.1, "r²SCAN-D4": 450.6, "ωB97M(2)": 467.1, "CCSD(T)": 461.0}, {"member": "GeCpCl3", "note": "It's within the check.", "ωB97M-V": 384.0, "PBE0-D3(BJ)": 375.4, "r²SCAN-D4": 370.3, "ωB97M(2)": 389.7, "CCSD(T)": 385.6}, {"member": "SnCpCl3", "note": "It's within the check.", "ωB97M-V": 357.9, "PBE0-D3(BJ)": 344.1, "r²SCAN-D4": 337.8, "ωB97M(2)": 359.8, "CCSD(T)": 351.5}], "agreement": {"margin": 4.0, "all methods": {"on_each_member's_sign": {"agree": 6, "disagree": 0}, "on_each_pair's_order": {"agree": 12, "disagree": 3}}, "PBE0-D3(BJ) against ωB97M-V": {"on_each_member's_sign": {"agree": 6, "disagree": 0}, "on_each_pair's_order": {"agree": 13, "disagree": 0, "too_close_to_tell": 2}, "mean_difference": -5.95, "mean_absolute_difference_as_percent_of_the_mean_size": 2.6, "mean_absolute_difference_in_changes_between_members_as_percent_of_their_mean_size": 17.7}, "r²SCAN-D4 against ωB97M-V": {"on_each_member's_sign": {"agree": 6, "disagree": 0}, "on_each_pair's_order": {"agree": 12, "disagree": 3}, "mean_difference": -1.2, "mean_absolute_difference_as_percent_of_the_mean_size": 4.3, "mean_absolute_difference_in_changes_between_members_as_percent_of_their_mean_size": 35.0}, "ωB97M(2) against ωB97M-V": {"on_each_member's_sign": {"agree": 6, "disagree": 0}, "on_each_pair's_order": {"agree": 14, "disagree": 0, "too_close_to_tell": 1}, "mean_difference": 5.45, "mean_absolute_difference_as_percent_of_the_mean_size": 1.8, "mean_absolute_difference_in_changes_between_members_as_percent_of_their_mean_size": 15.9}, "CCSD(T) against ωB97M-V": {"on_each_member's_sign": {"agree": 6, "disagree": 0}, "on_each_pair's_order": {"agree": 14, "disagree": 0, "too_close_to_tell": 1}, "mean_difference": 0.1, "mean_absolute_difference_as_percent_of_the_mean_size": 2.0, "mean_absolute_difference_in_changes_between_members_as_percent_of_their_mean_size": 16.6}}}, {"quantity": "the length of the bond that breaks, in Å", "methods_and_checks": ["Relaxed in PBE0-D3(BJ), in the DFT code. On 33 measured gas-phase bond lengths, PBE0-D3(BJ) is off by a mean of 0.009 Å (0.5%), and passes the marks that were set beforehand."], "members": [{"member": "TiCpCl3", "PBE0-D3(BJ)": 2.213}, {"member": "ZrCpCl3", "PBE0-D3(BJ)": 2.355}, {"member": "HfCpCl3", "PBE0-D3(BJ)": 2.337}, {"member": "SiCpCl3", "PBE0-D3(BJ)": 2.041}, {"member": "GeCpCl3", "PBE0-D3(BJ)": 2.138}, {"member": "SnCpCl3", "PBE0-D3(BJ)": 2.317}]}]}